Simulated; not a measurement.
{"formula": "La3Pt5Al6", "space_group": "Pmmn", "property": "plasma frequency and Fermi velocity", "method": {"name": "r²SCAN", "program": "The DFT code and BoltzTraP2 26.3.1", "known_error": "In our tests on 28 metals, its plasma frequencies missed the measured ones by 13% in the median and were mostly too high, most of all in the magnets Fe and FeSn, at 1.7 and 2.6 times the measured."}, "notes": ["BoltzTraP2 interpolated the bands from 1197 irreducible k-points. The sums over the Fermi surface are at 300 K, without spin–orbit coupling. The plasma frequency is Drude's, unscreened. All electrons are taken to have one mean free path λ, which isn't calculated. Correlations that make electrons heavier are left out."], "structure": {"origin_choice": 2, "cell": {"a": 4.308, "b": 12.975, "c": 9.692}, "sites": [["La", "2a", 0.25, 0.25, 0.239], ["La", "4e", 0.25, 0.5524, 0.2538], ["Pt", "2a", 0.25, 0.25, 0.6961], ["Pt", "4e", 0.25, 0.1352, 0.9617], ["Pt", "4e", 0.25, 0.5937, 0.6264], ["Al", "2b", 0.25, 0.75, 0.0739], ["Al", "2b", 0.25, 0.75, 0.4619], ["Al", "4e", 0.25, 0.0988, 0.5174], ["Al", "4e", 0.25, 0.5669, 0.921]], "relaxed_in": "r²SCAN", "starting_structure": "a calculated one from the Alexandria database"}, "values": {"plasma_frequency_eV": 3.06, "rms_fermi_velocity_1e5_m_per_s": 3.52, "resistivity_times_mean_free_path_1e-16_ohm_m2": 20.6, "lowest_plasma_frequency_eV": 1.77, "highest_plasma_frequency_eV": 4.38, "resistivity_times_mean_free_path_along_best_axis_1e-16_ohm_m2": 11.0, "resistivity_times_mean_free_path_along_worst_axis_1e-16_ohm_m2": 50.4}, "ground_state": {"method": "r²SCAN", "program": "dft", "energy_above_hull_meV_per_atom": 61, "magnetic_order": "none"}, "notes_on_the_results": {"notes": ["The plasma frequency is 4.38 eV along a, 2.39 along b and 1.77 along c, with a root mean square of 3.06. On their own k-mesh, these sums have 0.56 states per eV and atom at the Fermi level.", "The resistivity times λ is 11.0 × 10⁻¹⁶ Ω m² along a, 28.2 along b and 50.4 along c, with a harmonic mean of 20.6."]}, "run_times": {"this_property": ["r²SCAN single point with band energies, 11 runs (28 atoms, 84 k-points): from 22 s (bands at 36 k-points) to 2.1 min (bands at 484 k-points) on 16 vCPUs (Intel Xeon), summing to 16 min.", "BoltzTraP2, band interpolation and Boltzmann transport, 5 runs (28 atoms): from 4 s (16 bands, 36 irreducible k-points) to 12 s (16 bands, 1,197 irreducible k-points) on 4 vCPUs (AMD EPYC), summing to 32 s.", "Together these used 4.2 vCPU-hours."]}}